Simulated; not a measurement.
{"formula": "Ca2Pd3O8", "space_group": "C2/m", "property": "electronic permittivity and Born charges", "method": {"name": "HSE06 perturbation theory, with the ions held, on the structure from r²SCAN", "program": "dft", "known_error": "In our tests of HSE06 on 19 crystals without moments, the electronic permittivity was typically 2% from the measured one, and at worst 35% too low."}, "notes": ["The indices and the reflectance, at normal incidence, hold well below the gap and above the vibrations, and the polarisability is by Clausius and Mossotti's relation. A single permittivity is a mean over directions, and the single index and the reflectance follow from the mean electronic permittivity. The principal indices are listed lowest first, and the birefringence is their spread.", "Tensors have x along a and y in the plane of a and b, and a Born tensor is that of the atom at its site's listed position, with a row for each direction of the field. An element's sites are numbered in the structure's order.", "The structure's stability wasn't tested in HSE06.", "The remaining notes are on the crystal's structure and ground state.", "In our tests on compounds of Rh, Ir, Pd, Pt or Au with oxygen or a halogen, the gap in r²SCAN was typically 30 to 50% narrower than HSE06's, which may itself be too wide."], "caution": "Some of these results are doubtful; see the notes after them.", "values": {"electronic_permittivity": 5.58, "refractive_index": 2.36, "principal_refractive_indices": [1.946, 2.516, 2.573], "birefringence": 0.628, "reflectance_below_the_gap": 0.164, "electronic_polarisability_Å3_per_formula_unit": 23.9, "electronic_permittivity_tensor": [[4.06, 0, -0.79], [0, 6.62, 0], [-0.79, 0, 6.05]], "born_charges_e": [{"site": "Ca", "mean": 2.67, "tensor": [[3.34, 0, 0.38], [0, 2.25, 0], [0.56, 0, 2.4]]}, {"site": "Pd1", "mean": 3.19, "tensor": [[2.41, 0, -1.75], [0, 2.78, 0], [-2.48, 0, 4.38]]}, {"site": "Pd2", "mean": 3.37, "tensor": [[1.08, 0, -0.58], [0, 5.26, 0], [-0.15, 0, 3.79]]}, {"site": "O1", "mean": -2.13, "tensor": [[-1.04, 0, 0.38], [0, -2.99, 0], [0.08, 0, -2.36]]}, {"site": "O2", "mean": -1.7, "tensor": [[-1.47, 0, 0.5], [0, -2.81, 0], [0.55, 0, -0.82]]}, {"site": "O3", "mean": -1.9, "tensor": [[-1.56, -0.67, 0.09], [-0.78, -1.55, 0.08], [0.1, 0.48, -2.6]]}]}, "structure": {"cell": {"a": 11.07, "b": 6.129, "c": 5.191, "beta": 109.93}, "sites": [["Ca", "4i", 0.2791, 0, 0.8422], ["Pd", "2a", 0, 0, 0], ["Pd", "4h", 0, 0.2538, 0.5], ["O", "4i", 0.099, 0, 0.4069], ["O", "4i", 0.3964, 0, 0.5549], ["O", "8j", 0.1078, 0.2234, 0.8958]], "relaxed_in": "r²SCAN", "starting_structure": "a calculated one from the Open Quantum Materials Database"}, "ground_state": {"method": "r²SCAN", "program": "dft", "energy_above_hull_meV_per_atom": 5, "magnetic_order": "none"}, "notes_on_the_results": {"notes": ["Where the gap without exact exchange is narrow or closed, as it is here, HSE06's electronic permittivity can be far off.", "The remaining notes are on the crystal's structure and ground state.", "The crystal lies 5 meV per atom above another structure of this formula, one built by analogy with a form of Ca₂Pt₃O₈, in space group R-3m."]}, "run_times": {"this_property": ["HSE06 single point (13 atoms, 48 k-points): 9 s on 16 vCPUs (AMD EPYC).", "HSE06 DFPT permittivity and Born charges with their ground state (13 atoms, 48 k-points, further k-points of its own for the field's response): 2.1 min on 16 vCPUs (Intel Xeon).", "Together these used 37 vCPU-minutes."]}}